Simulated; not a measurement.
{"formula": "CuUI6", "space_group": "C2", "property": "magnetic ground state among collinear orders", "method": {"name": "r²SCAN+U+rVV10 (U = 3 eV on Cu)", "program": "dft", "known_error": "It can choose the wrong order, or give one to a crystal that really has none, and on three antiferromagnets of divalent Cu in our tests, r²SCAN with a U made the strongest coupling 1.3 to 1.9 times the measured one."}, "notes": ["The moments are spins alone, and a site's is that within a sphere whose radius is about 0.4 of its atom's shortest bond.", "A label such as I1 counts that element's sites, in the structure's order.", "The values with spin–orbit coupling rest on a further run, with no atom moved and the spins started along c. All the others leave it out. A small change in an actinide's spin doesn't show that the coupling matters little.", "A partly filled 5f shell has several states in r²SCAN, and a calculation can end in one that is up to 0.1 eV per atom above the lowest, with another gap and another ranking of the magnetic orders.", "The moments on uranium are the spins alone, without the orbital moment, which opposes the spin and is usually as large or larger. The real moments on uranium, and their order, may be quite different, or they may vanish.", "r²SCAN puts the filled 5f levels of uranium too high and the empty ones too low, so the real gap may be much wider than r²SCAN's, as it was by 1.5 to 2 eV in our tests of three dioxides."], "caution": "Some of these results are doubtful; see the notes after them.", "values": {"magnetic_order": "antiferromagnetic", "kind_of_order_is_decided_in_this_method": true, "net_moment_μB_per_formula_unit": 0.0, "site_moments_μB": {"Cu": [0.03, -0.03], "U": [1.46, -1.46], "I1": [0.05, -0.05], "I2": [0.07, -0.07], "I3": [0.05, -0.05]}, "with_spin_orbit": {"sizes_of_spin_moments_μB": {"U": 1.32}}, "without_it_on_the_same_k_points": {"sizes_of_spin_moments_μB": {"U": 1.46}}, "list_of_orders": [{"order": "the ground state's order (spins opposed in none of the U–U pairs at 6.85 Å, none at 7.18 Å and all at 7.38 Å)", "energy_meV_per_magnetic_atom": -3.4}, {"order": "spins opposed in all of the U–U pairs at 6.85 Å, all at 7.18 Å and half at 7.38 Å", "energy_meV_per_magnetic_atom": -3.4}, {"order": "spins opposed in all of the U–U pairs at 6.85 Å, none at 7.18 Å and none at 7.38 Å", "energy_meV_per_magnetic_atom": -3.0}, {"order": "spins opposed in all of the U–U pairs at 6.85 Å, none at 7.18 Å and all at 7.38 Å", "energy_meV_per_magnetic_atom": -2.4}, {"order": "parallel spins", "energy_meV_per_magnetic_atom": 0}]}, "structure": {"cell": {"a": 7.176, "b": 12.891, "c": 6.846, "beta": 99.38}, "sites": [["Cu", "2a", 0, 0, 0], ["U", "2b", 0, 0.0812, 0.5], ["I", "4c", 0.1976, 0.9139, 0.7542], ["I", "4c", 0.2062, 0.2413, 0.739], ["I", "4c", 0.2106, 0.5822, 0.756]], "relaxed_in": "r²SCAN+U+rVV10 (U = 3 eV on Cu)", "starting_structure": "a calculated one, made by putting other elements into a structure from the Materials Project or the Crystallography Open Database and relaxing it with the learned potential PET-OMat"}, "ground_state": {"method": "r²SCAN+U+rVV10", "program": "dft", "energy_above_hull_meV_per_atom": 0}, "notes_on_the_results": {"notes": ["By their coarse meshes of k-points, the list's energies can be several meV off.", "Spins are parallel out to 7.18 Å, and opposed in all of the U–U pairs at 7.38 Å and in none at 9.07 Å. The spins form alternating (010) layers, 6.4 Å apart. With its spins parallel, the net moment is 1.00 μB per formula unit, which counts the spin outside the spheres too.", "This is the lowest state found from 11 collinear starts. The list's distances and energies, per U, are from rougher runs with fewer k-points, on the structure relaxed from parallel spins. With the full k-points, and relaxed only where that promised a gain, this state lies 3.1 meV per U below parallel spins. Relaxing this order promised next to no gain, so its structure is the one to which the parallel start relaxed. The list leaves out further states, from −2.3 up."]}}